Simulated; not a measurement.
{"formula": "C12H16Cl2MnN2O3", "space_group": "P-1", "property": "magnetic ground state among collinear orders", "method": {"name": "r²SCAN+rVV10", "program": "dft", "known_error": "On insulators without a U in our tests, it told rightly whether a magnet has a net moment or is an antiferromagnet in 124 of 135, missed measured ordered moments by 0.4 μB on average, and gave an order to 9 of 22 that really have none. Its competing phases and elements may have used any of our builds. Put on one zero, their energies agreed within 0.13 meV per atom in nine of ten, but about one magnetic run in fifty ended in another state."}, "notes": ["The moments are spins alone, and a site's is that within a sphere whose radius is about 0.4 of its atom's shortest bond.", "Without a U, the gap in r²SCAN+rVV10 of a compound with moments on an open d shell can be several times too narrow."], "caution": "Some of these results are doubtful; see the notes after them.", "structure": {"cell": {"a": 7.825, "b": 9.594, "c": 11.196, "alpha": 71.73, "beta": 70.31, "gamma": 75.56}, "sites": [["N", "2i", 0.0073, 0.0025, 0.2664], ["N", "2i", 0.2218, 0.6786, 0.0358], ["H", "2i", 0.0696, 0.3209, 0.6428], ["H", "2i", 0.0979, 0.4458, 0.3086], ["H", "2i", 0.0996, 0.4692, 0.7472], ["H", "2i", 0.1094, 0.7294, 0.5126], ["H", "2i", 0.1392, 0.33, 0.1094], ["H", "2i", 0.2164, 0.1823, 0.3771], ["H", "2i", 0.2703, 0.9964, 0.6884], ["H", "2i", 0.3598, 0.8194, 0.5464], ["H", "2i", 0.3471, 0.3448, 0.8829], ["H", "2i", 0.3808, 0.7924, 0.8624], ["H", "2i", 0.3757, 0.7795, 0.2414], ["H", "2i", 0.3795, 0.5585, 0.402], ["H", "2i", 0.3855, 0.0833, 0.1239], ["H", "2i", 0.427, 0.9742, 0.2741], ["H", "2i", 0.4739, 0.5818, 0.7561], ["H", "2i", 0.4784, 0.3498, 0.5993], ["Mn", "2i", 0.1, 0.8727, 0.118], ["C", "2i", 0.0406, 0.5435, 0.2431], ["C", "2i", 0.0765, 0.8042, 0.5753], ["C", "2i", 0.1048, 0.1471, 0.3628], ["C", "2i", 0.1418, 0.0504, 0.284], ["C", "2i", 0.1573, 0.5514, 0.1048], ["C", "2i", 0.1679, 0.9517, 0.6722], ["C", "2i", 0.1977, 0.4299, 0.0517], ["C", "2i", 0.2162, 0.8547, 0.5929], ["C", "2i", 0.3126, 0.4387, 0.9255], ["C", "2i", 0.3327, 0.6867, 0.9134], ["C", "2i", 0.3363, 0.9964, 0.2119], ["C", "2i", 0.383, 0.5698, 0.8549], ["O", "2i", 0.0374, 0.6735, 0.279], ["O", "2i", 0.3484, 0.8682, 0.1707], ["O", "2i", 0.4323, 0.6499, 0.3573], ["Cl", "2i", 0.2022, 0.0819, 0.9253], ["Cl", "2i", 0.3005, 0.341, 0.4936]], "relaxed_in": "r²SCAN+rVV10", "starting_structure": "a measured one from the Crystallography Open Database"}, "values": {"magnetic_order": "antiferromagnetic", "kind_of_order_is_decided_in_this_method": true, "net_moment_μB_per_formula_unit": 0.0, "site_moments_μB": {"Mn": [4.2, -4.2]}, "list_of_orders": [{"order": "spins opposed in all of the Mn–Mn pairs at 3.54 Å, none at 6.68 Å, all at 8.68 Å and all at 9.15 Å", "energy_meV_per_magnetic_atom": -4.5}, {"order": "spins opposed in all of the Mn–Mn pairs at 3.54 Å, none at 6.68 Å, none at 8.68 Å and all at 9.15 Å", "energy_meV_per_magnetic_atom": -4.5}, {"order": "spins opposed in all of the Mn–Mn pairs at 3.54 Å, none at 6.68 Å, none at 8.68 Å and none at 9.15 Å", "energy_meV_per_magnetic_atom": -4.5}, {"order": "spins opposed in all of the Mn–Mn pairs at 3.54 Å, none at 6.68 Å, all at 8.68 Å and none at 9.15 Å", "energy_meV_per_magnetic_atom": -4.5}, {"order": "the ground state's order (spins opposed in all of the Mn–Mn pairs at 3.54 Å, all at 6.68 Å, all at 8.68 Å and all at 9.15 Å)", "energy_meV_per_magnetic_atom": -4.5}, {"order": "parallel spins", "energy_meV_per_magnetic_atom": 0}]}, "ground_state": {"method": "r²SCAN+rVV10", "program": "dft", "energy_above_hull_meV_per_atom": 185}, "notes_on_the_results": {"notes": ["By their coarse meshes of k-points, the list's energies can be several meV off.", "Some of its opposed spins lie within one molecule or ion, so they may only be paired there, with no long-range order.", "Its volume ends 6% smaller than in the measured structure from which it began. The calculation leaves out thermal and zero-point expansion.", "Spins are opposed in all of the Mn–Mn pairs at 3.50 Å. The spins form alternating (101) layers, 3.0 to 3.9 Å apart.", "This is the lowest state found from 16 collinear starts. The list's distances and energies, per Mn, are from rougher runs with fewer k-points, on the structure relaxed from parallel spins. With the two compared states relaxed and with the full k-points, this state lies 5.2 meV per Mn below parallel spins. The list leaves out further states, from −4.5 up."]}}